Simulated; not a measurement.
{"series": "Selective deposition: CCTBA [dicobalt hexacarbonyl tert-butylacetylene], after SiMe₃(NMe₂) [(dimethylamino)trimethylsilane], on two surfaces. The first is each member in turn, and the second is amorphous SiO₂ with 4.1 OH per nm²", "what_changes": "the first surface", "about": "These values are gathered from the members' own records, and the series may have further members that aren't given here. A pair of members is compared in the methods that have both. The methods disagree on it if two put it in opposite orders, each by more than any stated margin, and it's otherwise too close to tell if one is within that margin. Signs are counted likewise. A percentage is null where the mean size is within the margin. Agreement between methods doesn't show that they're right.", "quantities": [{"quantity": "the inhibitor's binding energy on the first clean surface less that on the second, in eV, which is negative where the first binds it more strongly", "methods_and_checks": ["Plane-wave PAW DFT, on periodic slabs. Learned potentials quenched any glass and proposed the poses and paths, and r²SCAN+rVV10 refined the lowest, so it gives the structures, bond lengths and charges. The other functionals' energies are single points on those structures, with hybrids only where the slab has a gap. A lower pose or path may exist, and only a few sorts of first reaction were searched. This method's transition states missed our check against measurements: r²SCAN+rVV10 put 18 of 19, mostly of small molecules on silicon and metals, lower against the gas than experiments do, and was off by 0.38 eV on average (76% of their mean size, or 3.7 decades in a rate at 250 °C), and rev-vdW-DF2 by 0.30 eV (59%). A second check judged r²SCAN+rVV10's mean errors by pass marks that we fixed beforehand. Its measurements are mostly of small molecules, and its desorptions mostly of weakly bound ones, near 200 K. The 55 free-energy barriers to desorption from metals were 22% off, mostly too high, which passes, but is no better than guessing one value for all (rev-vdW-DF2 was 30% off, mostly too low, and misses). Without Au and Ag r²SCAN+rVV10's error is 32%, which would miss. The 31 on bare oxides and graphite were 18% off, which passes (rev-vdW-DF2 was 29% off, and misses). The 20 prefactors of desorption were 1.5 decades off, mostly too high, which only just passes, but is no better than guessing one value for all. The 16 free-energy barriers to a first reaction on metals were 26% off, mostly too low, which misses (rev-vdW-DF2 was 26% off, mostly too low, and misses). The 14 free-energy barriers to a layer's decomposition on metals were 51% off, mostly too high, which misses, and is no better than guessing one value for all (rev-vdW-DF2 was 50% off, and misses). The worst was four times too high, in a perfect layer that left its fragments no free site, and 3 more layers gave no value. The 10 chances that a precursor reacts at a collision were 4.2 decades off, too high in 8, which misses, and is no better than guessing one value for all (rev-vdW-DF2 was 4.0 decades off, too high in 8, and misses). About half of those references are our estimates from the dose that saturates a face, whereas the calculation is for its best site. The 12 chances that H₂ or CH₄ reacts at a collision with a metal were 1.6 decades off, too high in 12, which passes (rev-vdW-DF2 was 1.0 decades off, too high in 10, and passes). The 43 full layers' densities were 27% off, which misses. On metals the outcome was right for 42 of 43 molecules that react on heating, and 18 of 27 that leave whole, which misses. Another 5 of its slowest cases hadn't ended. No rate was checked for a precursor of Mo, Ru or Hf, on a native oxide, or for any precursor on a layer. These are calculated steps on ideal slabs, and no forecast of whether or where a film grows, even where the methods agree. A rule that we built on such steps called 22 of 50 published cases of selective deposition rightly (44%), where always saying “no selectivity” gets 25."], "members": [{"member": "bare Co(0001)", "r²SCAN+rVV10": 0.0, "rev-vdW-DF2": 0.22, "optB88-vdW": 0.33}, {"member": "bare Cu(111)", "r²SCAN+rVV10": 0.15, "rev-vdW-DF2": 0.4, "optB88-vdW": 0.49}, {"member": "bare Ru(0001)", "r²SCAN+rVV10": -0.37, "rev-vdW-DF2": -0.04, "optB88-vdW": 0.14}, {"member": "bare TiN(100)", "r²SCAN+rVV10": -0.13, "rev-vdW-DF2": 0.08, "optB88-vdW": 0.14}], "agreement": {"margin": 0.05, "all methods": {"on_each_member's_sign": {"agree": 1, "disagree": 2, "too_close_to_tell": 1}, "on_each_pair's_order": {"agree": 5, "disagree": 0, "too_close_to_tell": 1}}, "rev-vdW-DF2 against r²SCAN+rVV10": {"on_each_member's_sign": {"agree": 1, "disagree": 1, "too_close_to_tell": 2}, "on_each_pair's_order": {"agree": 6, "disagree": 0}, "mean_difference": 0.253, "mean_absolute_difference_as_percent_of_the_mean_size": 155.4, "mean_absolute_difference_in_changes_between_members_as_percent_of_their_mean_size": 23.1}, "optB88-vdW against r²SCAN+rVV10": {"on_each_member's_sign": {"agree": 1, "disagree": 2, "too_close_to_tell": 1}, "on_each_pair's_order": {"agree": 5, "disagree": 0, "too_close_to_tell": 1}, "mean_difference": 0.362, "mean_absolute_difference_as_percent_of_the_mean_size": 223.1, "mean_absolute_difference_in_changes_between_members_as_percent_of_their_mean_size": 43.2}}}]}